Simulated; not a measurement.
{"formula": "RbHgPuCl6", "space_group": "P-31c", "property": "magnetic ordering temperature, exchange couplings and magnons", "method": {"name": "r²SCAN+U (U = 1 eV on Pu) fit to collinear orders' energies, with a classical Monte Carlo", "program": "The DFT code and UppASD 6.0.2", "known_error": "Our tests had too few crystals with such spins to give its error."}, "notes": ["These values belong to the calculated collinear order, which may well not be the real one, and another order would have others.", "The couplings are from the energies of collinear orders, with the relaxed crystal held. 9 runs were made, in cells of up to 36 atoms. The k-meshes have 8 to 32 points. The order's distortion, which is averaged out of the structure, is left out of these runs too. It lowers the calculated order, so the model can understate that order's stability and its ordering temperature.", "The remaining notes are on the crystal's structure and ground state.", "With spin–orbit coupling a gap in r²SCAN+U is usually too narrow, so it needn't be nearer the real one than the gap without.", "r²SCAN+U can choose the wrong magnetic order, or give one to a crystal that really has none."], "caution": "Some of these results are doubtful; see the notes after them.", "values": {"curie_temperature_K": null}, "structure": {"cell": {"a": 7.068, "c": 14.291}, "sites": [["Rb", "2b", 0, 0, 0], ["Hg", "2c", "1/3", "2/3", 0.25], ["Pu", "2d", "2/3", "1/3", 0.25], ["Cl", "12i", -0.0053, 0.3675, 0.642]], "relaxed_in": "r²SCAN+U (U = 1 eV on Pu)", "starting_structure": "a calculated one from the Alexandria database"}, "ground_state": {"method": "r²SCAN+U", "program": "dft", "energy_above_hull_meV_per_atom": 47, "magnetic_order": "ferromagnetic", "kind_of_order_is_decided_in_this_method": false}, "notes_on_the_results": {"notes": ["The fit is too poor for any of the figures below to be given as a value. Such a misfit comes from couplings of more than two spins, from orbitals that are filled differently in different orders, or from longer couplings than could be fitted.", "They are fitted to E = −Σ J e·e over pairs of unit vectors, so a positive J favours parallel spins. There are 2 couplings, out to 8.2 Å, which take in those of longer bonds. The fit misses the energies by 0.00 meV per spin, where those energies span 0.00 meV per spin. The spins are Pu 5.0 μB, by the orders' net moments. Spin–orbit coupling is left out, and the functional describes the f moments of Pu badly, so what follows may be far from the truth.", "No coupling reaches 0.01 meV, so its spins are as good as free, and there are no values.", "The remaining notes are on the crystal's structure and ground state.", "The ground state's moments on plutonium are the spins alone, without the orbital moments that spin–orbit coupling brings. The real moments on plutonium, and their order, may be quite different, or they may vanish.", "The magnetic order is undecided, since the lowest states are too close to rank with confidence. The spins lie 7.1 Å or more apart and hardly couple, so they would be paramagnetic at all but the lowest temperatures.", "An order of the f orbitals strains the crystal by up to 0.3% and shifts atoms by up to 0.03 Å, which is averaged out in the structure that is given."]}, "run_times": {"this_property": ["r²SCAN+U single point, 2 runs (18 atoms, 32 k-points, spin-polarised): 3.9 to 5.3 min each on 4 vCPUs (Intel Xeon).", "r²SCAN+U single point, 7 runs (36 atoms, spin-polarised): from 79 s to 2.4 min (both of those: 12 k-points) on 16 vCPUs (Intel Xeon), summing to 13 min.", "Together these used 4.1 vCPU-hours."]}}